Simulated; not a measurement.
{"formula": "Cu3N", "space_group": "Pm-3m", "property": "relaxed structure and ground state", "method": {"name": "AM05", "program": "VASP 6.6.1", "in_general": "The crystal is relaxed with density functional theory in VASP, a plane-wave PAW code, using AM05, a GGA functional, with spin. DFT starts from a learned potential's guess (PET-MAD or PET-OMat) where that lies near the starting structure, and from the starting structure too where the guess goes far. A few collinear magnetic orders are tried wherever a moment survives, and the relaxation keeps the starting symmetry unless such an order lowers it. All this is at 0 K, for perfectly ordered crystals, without zero-point energy, spin–orbit coupling, a Hubbard U or long-range dispersion forces. VASP gives the energies, forces and stresses, and our own optimiser moves the atoms and the cell, with the stress corrected for the finite cutoff.", "caveats": ["H₂ and N₂ may have been run in smaller boxes in this functional, which moves their energies by about 4 and 3 meV per atom."]}, "structure": {"cell": {"a": 3.77}, "sites": [["Cu", "3c", 0, 0.5, 0.5], ["N", "1b", 0.5, 0.5, 0.5]], "relaxed_in": "AM05", "starting_structure": "a measured one from the Crystallography Open Database", "before_relaxation": {"space_group": "Pm-3m", "cell": {"a": 3.814}, "sites": [["Cu", "3c", 0, 0.5, 0.5], ["N", "1b", 0.5, 0.5, 0.5]]}}, "values": {"volume_Å3_per_atom": 13.4, "density_g_per_cm3": 6.34, "formation_energy_eV_per_atom": 0.317, "band_gap_eV": 0.05, "least_direct_gap_eV": 0.59, "magnetic_order": "none"}, "measured": ["Measured at an unlisted temperature: a = 3.814 Å (Zachwieja and Jacobs, Journal of the Less-Common Metals 161, 175, 1990; COD 1536894). The relaxed volume is 3.4% smaller."], "notes_on_the_results": {"notes": ["Relaxed Cu₃N: space group Pm-3m, 4 atoms in the primitive cell, 13.40 Å³ per atom, 6.34 g/cm³", "Neighbours: Cu has 2 N at 1.89 Å (180° apart) and 8 Cu at 2.67 Å. N has 6 Cu at 1.89 Å [NCu₆ octahedron].", "Formation energy: 0.317 eV per atom, from fcc Cu (space group Fm-3m) and N₂ molecules.", "Magnetism: no moments survive from a start with parallel spins.", "Band gap (AM05): 0.05 eV, indirect, from R to M. The least direct gap is 0.59 eV, at a point near k = (0.5, 0.5, 0.29). Here k is in the reciprocal axes of the conventional cell."]}, "run_times": {"this_calculation": ["VASP, AM05 single point, 2 runs (4 atoms): 12 s (500 k-points) and 17 s (5×5×5 k-mesh, spin-polarised, light settings) on 16 vCPUs (AMD EPYC).", "The learned potential PET-OMat, finite-difference Hessian to precondition DFT's relaxation, 2 runs (4 atoms): 6 to 7 s each on 4 vCPUs (Intel Xeon).", "VASP, AM05 relaxation, 2 runs (4 atoms, 3 steps): 15 s (5×5×5 k-mesh) and 33 s (2,048 k-points) on 16 vCPUs (AMD EPYC).", "VASP, AM05 single point with band energies (4 atoms, 864 k-points, bands at 105 k-points): 25 s on 16 vCPUs (AMD EPYC).", "Together these used 28 vCPU-minutes."]}}